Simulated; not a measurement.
{"formula": "TaVO4", "space_group": "P2/c", "property": "vacancy", "of": {"defect": "O vacancy", "site": ["O", "4g", 0.224, 0.1158, 0.5813], "charge": 0}, "method": {"name": "r²SCAN+U (U = 1 eV on V) supercell, relaxed in a fixed cell", "program": "dft", "known_error": ""}, "notes": ["It is in an antiferromagnetic supercell of 96 atoms that repeats every 10.8 Å.", "With a U, the energy of elemental O has a shift that is fitted to measured formation enthalpies.", "In the compound the chemical potential of O is at most its element's, and wherever it is lower, the vacancy costs less by as much.", "Only the neutral defect was calculated, though in a crystal with a gap a charged one may cost less.", "An element's sites are numbered in the order in which the structure lists them.", "The values leave out spin–orbit coupling.", "The remaining notes are on the crystal's structure and ground state.", "In our tests on oxides, the gap in r²SCAN with a U missed measured ones by 0.5 eV on average, and was about as often too wide as too narrow.", "r²SCAN+U can choose the wrong magnetic order, or give one to a crystal that really has none."], "structure": {"cell": {"a": 4.642, "b": 5.591, "c": 5.062, "beta": 91.29}, "sites": [["Ta", "2e", 0, 0.1758, 0.25], ["V", "2f", 0.5, 0.6532, 0.25], ["O", "4g", 0.224, 0.1158, 0.5813], ["O", "4g", 0.2688, 0.3832, 0.091]], "relaxed_in": "r²SCAN+U (U = 1 eV on V)", "starting_structure": "a calculated one from the Alexandria database"}, "values": {"formation_energy_with_its_atom_put_in_its_element_eV": 6.25, "element_as": "O₂'s fitted energy", "change_of_net_moment_muB": 2.0}, "ground_state": {"method": "r²SCAN+U", "program": "dft", "energy_above_hull_meV_per_atom": 0, "magnetic_order": "antiferromagnetic"}, "notes_on_the_results": {"notes": ["Of the sites that DFT relaxed, the cheapest is O1.", "Relaxing moves the nearest atoms: 2 Ta by 0.24 Å outwards on average; 1 V by 0.13 Å outwards.", "The crystal's gap in r²SCAN+U is 1.52 eV, and the vacancy leaves 6.0 electrons in it, about 0.9 eV above the valence band (from 0.6 to 1.2 eV in this cell).", "Taken as a simple anion's, the vacancy frees two electrons. A U can hold them on single atoms, so relaxations were started with them on chosen atoms, and with none chosen. In the lowest, they go mainly to 1 V at 2.0 Å and 1 V at 4.5 Å from the empty site. The moment within those atoms' spheres is 2.0 to 2.1 μB, against 1.5 in the crystal. Of the three starts, two ended in that state. The start on 1 V at 2.0 Å and 1 V at 3.4 Å ended with them partly on 1 V at 2.0 Å and 1 V at 3.4 Å, 0.13 eV higher, and with a net moment of 0.0 μB in the cell against the lowest's 2.0. Other placements may be lower.", "A learned potential (PET-OMat) gave DFT its first guesses, and found no other low minimum by pushing the atoms around this vacancy. Also relaxed: O2, 0.23 eV higher (its largest move is Ta's 0.30 Å and its highest filled level lies about 1.1 eV above the valence band)."]}, "run_times": {"this_property": ["The learned potential PET-OMat, relaxations of a supercell with a vacancy (95 atoms, 2 defect positions): 71 s on 16 vCPUs (AMD EPYC).", "r²SCAN+U relaxation in a fixed cell, 10 runs (9 k-points, spin-polarised): from 3.0 min (96 atoms, 5 steps) to 13 min (95 atoms, 9 steps) on 16 vCPUs (Intel Xeon), summing to 62 min.", "r²SCAN+U single point (24 atoms, 36 k-points, spin-polarised): 35 s on 4 vCPUs (Intel Xeon).", "r²SCAN+U single point, 2 runs (spin-polarised): 9 s (24 atoms, 64 k-points) and 3.7 min (95 atoms, 16 k-points) on 16 vCPUs.", "Together these used 18 vCPU-hours.", "Its runs, timed or not, include those on the perfect crystal, but not any shared ones behind its element's energy."]}}